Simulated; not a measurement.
{"formula": "Ra2PaAmO6", "space_group": "Fm-3m", "property": "electric field gradients and quadrupole couplings", "method": {"name": "r²SCAN", "program": "dft", "known_error": "In our tests on 74 crystals, none a known magnet or with a U, 83 quadrupole couplings lay typically 10% from the measured ones, but small ones can be far off, and in four salts with nearly degenerate d orbitals Fe's Mössbauer splittings were mostly 1.6 to 3 times too large."}, "notes": ["The gradients are for atoms at rest. Vzz is the tensor's principal value of largest size. A coupling is the size of eQVzz/h, for the isotope's tabulated quadrupole moment Q (Stone, IAEA, INDC(NDS)-0833, 2021).", "Spin–orbit coupling is left out, which can move the gradients at and beside Pa and Am. In our tests it moved some heavy elements' by next to nothing, and Bi's in Bi₂Se₃ by over half.", "We haven't compared a gradient at Ra with measurement, so the known error doesn't cover it.", "The gradients are those of the magnetic state, whose order, uneven filling of the orbitals or slight distortion can give a site a gradient or an asymmetry that the structure's symmetry forbids. Where it makes a site's atoms differ, the largest is given. An NQR line leaves out the hyperfine field of that order, which would split it.", "The remaining notes are on the crystal's structure and ground state.", "Nearly all the compounds of Am and Ra from which the hull is built are copies of like elements' compounds, so a missing competing phase is likelier than usual.", "Few compounds of Pa have been made, so a missing competing phase is likelier than usual.", "A partly filled 5f shell has several states in r²SCAN, and a calculation can end in one that is up to 0.1 eV per atom above the lowest, with another gap and another ranking of the magnetic orders. In our tests against measurement, r²SCAN bound trivalent americium too weakly, by about 0.8 eV for each Am atom, and tetravalent by 0.4. So it can make americium divalent where it really isn't.", "The ground state's moments on americium are the spins alone, without the orbital moments that spin–orbit coupling brings. In trivalent americium, the usual kind, the orbital moment cancels the spin, so americium may really have no moment.", "r²SCAN puts the filled 5f levels of americium too high and the empty ones too low, so the real gap may be much wider than r²SCAN's, as it was by 1.5 to 2 eV in our tests of three dioxides.", "With spin–orbit coupling a gap in r²SCAN is usually too narrow, so it needn't be nearer the real one than the gap without.", "r²SCAN can choose the wrong magnetic order, or give one to a crystal that really has none."], "caution": "The crystal's structure or ground state is in some doubt; see the notes after the results.", "values": {"sites": {"Ra": {"Vzz_1e21_V_per_m2": -1.17, "asymmetry": 0.0}, "Pa": {"Vzz_1e21_V_per_m2": null}, "Am": {"Vzz_1e21_V_per_m2": null}, "O": {"Vzz_1e21_V_per_m2": -2.1, "asymmetry": 0.08, "Vzz_axis": "along its bonds to Am and Pa", "isotope": "17O", "quadrupole_coupling_size_MHz": 1.3, "highest_NQR_line_MHz": 0.39}}}, "structure": {"cell": {"a": 8.995}, "sites": [["Ra", "8c", 0.25, 0.25, 0.25], ["Pa", "4a", 0, 0, 0], ["Am", "4b", 0.5, 0.5, 0.5], ["O", "24e", 0.242, 0, 0]], "relaxed_in": "r²SCAN", "starting_structure": "a guess, made by putting other elements into another crystal's structure, with its cell estimated from like compounds, by learned potentials and a fit to DFT's volumes"}, "ground_state": {"method": "r²SCAN", "program": "dft", "energy_above_hull_meV_per_atom": 0, "magnetic_order": "antiferromagnetic", "kind_of_order_is_decided_in_this_method": false}, "notes_on_the_results": {"notes": ["In 10²¹ V/m², Vzz comes out as −11.9 (asymmetry 0.00) at Pa and +13.6 (asymmetry 0.00) at Am. That isn't given as a value, since the f shell may be partly filled, and this calculation can't be relied on for which of its orbitals are filled.", "Among the atoms of O, Vzz lies along 3 different directions.", "By Löwdin's projections, O's p orbital along the axis of Vzz holds 1.61 electrons, and the two across it 1.63 each on average. These counts move charge from anions to cations, so they compare only between sites with like neighbours, and to about 0.03 electron. In our tests an imbalance of under 0.2 electron followed the gradient poorly.", "The remaining notes are on the crystal's structure and ground state.", "The magnetic order is undecided, since the lowest states are too close to rank with confidence.", "The gap depends on the order: in r²SCAN and on the same k-points, another state, with a net moment of 6.0 μB per formula unit, has a gap that is 0.14 eV narrower.", "In its magnetic order, a distortion strains the crystal by up to 0.7% and shifts atoms by up to 0.05 Å, which is averaged out in the structure that is given."]}, "run_times": {"this_property": ["r²SCAN single point with electric field gradients (20 atoms, 108 k-points, spin-polarised): 14 s on 16 vCPUs (AMD EPYC).", "r²SCAN single point (20 atoms, 108 k-points, spin-polarised): 36 s on 16 vCPUs (Intel Xeon).", "Together these used 13 vCPU-minutes."]}}